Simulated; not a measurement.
{"formula": "RbK2PuI6", "space_group": "R3", "property": "relaxed structure and formation energy", "method": {"name": "r²SCAN+U (U = 1 eV on Pu)", "program": "dft", "known_error": "On 18 oxides and halides of Np and Pu in our tests, each left out of the fit of its elements' energies, it missed measured formation enthalpies by 0.04 eV per atom on average, but, partly against estimated enthalpies, it put some halides 0.05 to 0.27 too low."}, "notes": ["A learned potential took the relaxation's first steps, and DFT finished it. No distortion of lower symmetry was looked for, except any that an order of spins or orbitals brings, so the crystal may be unstable against one.", "The values with spin–orbit coupling rest on a further run, with no atom moved and the spins started along c. All the others leave it out.", "The hull is built from a list of measured and predicted phases of these elements, in the same method. Most of those were relaxed by a learned potential and then loosely by DFT, which in a few left the potential's cell as it was.", "The energies of the metals with a U, and of O₂, F₂ and Cl₂, each have a shift that is fitted to measured formation enthalpies.", "The density takes Pu's mass number as 244.", "A label such as K1 counts that element's sites, in the structure's order.", "The formation energy is relative to bcc Rb, bcc K, Pu's fitted energy and solid I₂.", "Our list of phases has no other structure of this formula, so none was compared.", "The moments on plutonium are the spins alone, without the orbital moment, which opposes the spin and is usually as large or larger. The real moments on plutonium, and their order, may be quite different, or they may vanish. With five 5f electrons plutonium's real moment is about 1 μB at most, and with six it is zero, so a larger spin here doesn't mean a larger real moment.", "Plutonium has no stable isotope, so this crystal is radioactive.", "The formation energy isn't corrected for spin–orbit coupling.", "In our tests on NpO₂ and PuO₂, the gap in r²SCAN+U was 0.9 to 1.4 eV too narrow (against the measured gaps in McCleskey et al., J. Appl. Phys. 113, 013515, 2013).", "With spin–orbit coupling a gap in r²SCAN+U is usually too narrow, so it needn't be nearer the real one than the gap without.", "r²SCAN+U can choose the wrong magnetic order, or give one to a crystal that really has none."], "caution": "Some of these results are doubtful; see the notes after them.", "values": {"formation_energy_eV_per_atom": -1.619, "energy_above_hull_meV_per_atom": 25, "band_gap_eV": 1.87, "gap_is_direct": false, "least_direct_gap_eV": 1.91, "density_g_per_cm3": 3.83, "volume_Å3_per_atom": 50.64, "magnetic_order": "ferromagnetic", "kind_of_order_is_decided_in_this_method": false, "net_moment_μB_per_formula_unit": 5.0, "band_gap_with_spin_orbit_eV": 1.75, "dimensions_of_bonding": 3, "is_polar": true, "nearest_neighbours_Å": {"Pu–I": 3.13, "K–I": 3.48, "Rb–I": 3.58}, "neighbours": {"Rb": "6 I (3 at 3.58 and 3 at 3.72 Å) [RbI₆ octahedron, angles 84 to 101°]", "K1": "6 I (3 at 3.48 and 3 at 3.61 Å) [KI₆ octahedron, angles 75 to 103°]", "K2": "6 I (3 at 3.55 and 3 at 3.62 Å) [KI₆ octahedron, angles 72 to 106°]", "Pu": "6 I at 3.13 Å [PuI₆ octahedron, angles 86 to 94°]", "I1": "1 Pu at 3.13 Å, 2 K at 3.55 and 3.61 Å and 1 Rb at 3.72 Å", "I2": "1 Pu at 3.13 Å, 2 K at 3.48 and 3.62 Å and 1 Rb at 3.58 Å"}, "lowest_mixture_of_other_formulas": [{"formula": "K2PuI5", "space_group": "Pnma", "share_of_atoms": 0.4, "formation_energy_eV_per_atom": -1.615, "structure_is_by_analogy": true}, {"formula": "Rb2PuI5", "space_group": "Pnma", "share_of_atoms": 0.4, "formation_energy_eV_per_atom": -1.639, "structure_is_by_analogy": true}, {"formula": "KI", "space_group": "Fm-3m", "share_of_atoms": 0.2, "formation_energy_eV_per_atom": -1.71, "structure_is_from": "the Materials Project"}], "energy_above_that_mixture_meV_per_atom": 25}, "structure": {"cell": {"a": 8.735, "c": 22.991}, "sites": [["Rb", "3a", 0, 0, 0], ["K", "3a", 0, 0, 0.1972], ["K", "3a", 0, 0, 0.7106], ["Pu", "3a", 0, 0, 0.5109], ["I", "9b", 0.0517, 0.3524, 0.1028], ["I", "9b", 0.0537, 0.6698, 0.2618]], "relaxed_in": "r²SCAN+U (U = 1 eV on Pu)", "before_relaxation": {"source": "a calculated one from the Alexandria database", "space_group": "R3", "cell": {"a": 8.756, "c": 23.449}, "sites": [["Rb", "3a", 0, 0, 0], ["K", "3a", 0, 0, 0.1972], ["K", "3a", 0, 0, 0.7098], ["Pu", "3a", 0, 0, 0.5109], ["I", "9b", 0.0552, 0.3561, 0.1031], ["I", "9b", 0.0555, 0.6679, 0.2608]]}}, "notes_on_the_results": {"notes": ["The magnetic order is undecided, since the lowest states are too close to rank with confidence. The spins lie 8.7 Å or more apart and hardly couple, so they would be paramagnetic at all but the lowest temperatures.", "An order of the f orbitals shifts atoms by up to 0.02 Å, which is averaged out in the structure that is given.", "Occupations of the f shells' natural orbitals, out of 1 for each spin, with U = 1 eV on Pu: Pu, majority 1.00 × 4, 0.99, 0.08 × 2 and minority 0.04 × 2, 0.03, 0.01 × 3, 0.00. These 5f orbitals are found without spin–orbit coupling, which would mix them, so the real states are combinations of them.", "The electrons with a U may settle in several states, and this is the lowest that a search found in this cell. The orbitals with a U have less symmetry than the starting structure, and the atoms were free to follow.", "The band gap is indirect, from Γ to the zone-boundary point k = (0.5, 0, 0.5). Both edges of the gap belong to the majority spin. The least direct gap within one spin lies at Γ. Here k is in the reciprocal axes of the conventional cell."]}, "run_times": {"relaxation_and_ground_state": ["The learned potential PET-OMat, first guess at the structure, which DFT may not use (10 atoms): 10 s on 4 vCPUs (AMD EPYC).", "r²SCAN+U single point, 13 runs (10 atoms, spin-polarised): from 78 s (12 k-points, light settings) to 16 min (3×3×3 k-mesh) on 4 vCPUs (Intel Xeon), summing to 46 min.", "r²SCAN+U single point, 7 runs (20 atoms, 12 k-points, spin-polarised, light settings): 30 s to 2.2 min each on 16 vCPUs (Intel Xeon), summing to 6.3 min.", "r²SCAN+U search for the lowest filling of the orbitals, 3 runs (10 atoms, spin-polarised, light settings): from 97 s to 6.2 min (both of those: 8 k-points) on 4 vCPUs (Intel Xeon), summing to 12 min.", "r²SCAN+U relaxation, 6 runs (spin-polarised): from 6.7 min (10 atoms, 3×3×3 k-mesh, 2 steps) to 15 min (10 atoms, 25 k-points, 12 steps) on 16 vCPUs (Intel Xeon), summing to 65 min.", "r²SCAN+U single point with band energies, 3 runs (10 atoms, spin-polarised): from 71 s (3×3×3 k-mesh, bands at 18 k-points) to 4.8 min (80 k-points, bands at 52 k-points) on 16 vCPUs (Intel Xeon), summing to 10 min.", "r²SCAN+U+SOC single point with band energies (10 atoms, 3×3×3 k-mesh, bands at 18 k-points): 11 min on 16 vCPUs (Intel Xeon).", "r²SCAN+U+SOC single point with band energies (10 atoms, 3×3×3 k-mesh, with a search for the band edges over many further k-points): 18 min on 32 vCPUs (Intel Xeon).", "Together these used 38 vCPU-hours."]}}